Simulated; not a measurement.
{"formula": "Fe2Ni8Ge", "space_group": "C2/m", "property": "magnetocrystalline anisotropy and orbital moments", "method": {"name": "r²SCAN with spin–orbit coupling, in the projected form, by second variation, summed by tetrahedra", "program": "dft", "known_error": "On 20 ferromagnetic metals in our tests, given their measured structures and orders, it had the measured easy direction for 16 and the anisotropy constant within a factor of two for 10, but another order can reverse its sign. r²SCAN has no unique form for spins that can tilt. On 60 random magnets with small cells, in the DFT code but with smearing, older PAW data and coarser k-meshes, the spin–orbit part in its multicollinear form, which we trust less, differed from the projected form's by a median of 21%, and had the other sign for 6. In the projected form, second variation came within 10% of self-consistent runs for 56 of the 58 of those that had both."}, "notes": ["The anisotropy field is 2K/M, the magnetic hardness is √(K/μ₀M²), and the bound on the energy product is for a coercivity as large as that field.", "The anisotropy is for 0 K, and includes the dipolar energy. We haven't tested the orbital moments against measurements.", "An element's sites are numbered as they come in the structure.", "The remaining notes are on the crystal's structure and ground state.", "r²SCAN puts the magnetic metals Cr, Fe and Co too low in energy beside many of their compounds, so one that has been made can seem unstable, most of all where that element is among its competing phases.", "r²SCAN can give a metal moments that are too large, or that the real one lacks, and can choose the wrong order."], "values": {"anisotropy_constant_MJ_per_m3": 0.11, "anisotropy_energy_meV_per_magnetic_atom": 0.0083, "easy_axis": "b", "hard_axis": "[0.44 0 1]", "direction_is_clear_of_the_k_point_error": true, "anisotropy_field_T": 0.28, "magnetic_hardness_parameter": 0.37, "bound_on_the_energy_product_kJ_per_m3": 161, "spin_magnetisation_T": 1.01, "orbital_moments_μB": {"spins along b": {"Fe": 0.053, "Ni1": 0.039, "Ni2": 0.034, "Ni3": 0.033, "Ni4": 0.031}, "spins along [−0.43 0 1]": {"Fe": 0.054, "Ni1": 0.039, "Ni2": 0.043, "Ni3": 0.031, "Ni4": 0.038}}}, "structure": {"cell": {"a": 12.671, "b": 3.552, "c": 5.571, "beta": 105.36}, "sites": [["Fe", "4i", 0.275, 0, 0.354], ["Ni", "4i", 0.0922, 0, 0.4554], ["Ni", "4i", 0.1809, 0, 0.9102], ["Ni", "4i", 0.3599, 0, 0.8129], ["Ni", "4i", 0.4549, 0, 0.276], ["Ge", "2a", 0, 0, 0]], "relaxed_in": "r²SCAN", "starting_structure": "a calculated one from the Alexandria database"}, "ground_state": {"method": "r²SCAN", "program": "dft", "energy_above_hull_meV_per_atom": 60, "magnetic_order": "ferromagnetic"}, "notes_on_the_results": {"notes": ["Spin–orbit coupling is added to the collinear state by second variation. In r²SCAN the spin moments within atomic spheres are Fe 3.09, Ni1 0.70, Ni2 0.66, Ni3 0.59, Ni4 0.54 μB. The magnetic atoms are taken to be those of Fe, Ni1, Ni2, Ni3 and Ni4.", "The easiest direction is b. Spins along [−0.43 0 1] cost 0.0083 meV per magnetic atom more, and along [0.44 0 1], the hardest, 0.0297. The barrier between the first two is K = 0.111 MJ/m³, to within about 0.014 from the k-points and how they are summed.", "In meV per magnetic atom, the energy along [−0.43 0 1] less that along b is made of +0.0023 from spin–orbit coupling in second variation with smearing, +0.0020 from removing the smearing and +0.0040 from the dipolar fields between the atoms (without a sample's shape). Half the change in each element's spin–orbit energy is Fe +0.0052, Ni −0.0006, Ge −0.0017. That splits what two elements cause together equally between them, and would add up to the first part if second order were exact. The shares leave out what removing the smearing adds, so they are at best a rough guide to which element causes the anisotropy.", "Orbital moments are means over a site's atoms, projected on orthogonalised (Löwdin) atomic orbitals, in second variation, and positive where parallel to the atom's spin.", "The dipolar part is summed over the spin density of the run without spin–orbit coupling. It leaves out each atom's field on itself, taking an atom to be all the points that lie nearest to it.", "In its projected form, r²SCAN sees the spin density only along the direction that is being tested, so a tilt of the spins away from that direction has no exchange field.", "The finest k-mesh has 3,240 points. The directions' energies are summed on it by tetrahedra, which have no smearing but converge more slowly with the k-mesh. The density, the spin and orbital moments and the elements' shares have a Gaussian smearing of 0.1 eV. The PAW data and the cutoff, of 561 eV, are the defaults of the DFT code."]}, "run_times": {"this_property": ["r²SCAN single point (11 atoms, 405 k-points, spin-polarised): 41 s on 8 vCPUs (Intel Xeon).", "NumPy and SciPy, dipolar sum over the spin density: 5 s on 8 vCPUs (Intel Xeon).", "r²SCAN single point with force-theorem magnetic anisotropy, continued from the converged state (11 atoms, 405 k-points, 3,240-point k-mesh for the non-self-consistent bands, spin-polarised): 7.7 min on 8 vCPUs (Intel Xeon).", "Together these used 68 vCPU-minutes."]}}